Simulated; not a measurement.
{"formula": "HfTiO4", "space_group": "I4_1/a", "property": "point defect", "of": {"defect": "Hf vacancy"}, "method": {"name": "HSE06 supercell at one k-point, with the atoms held where r²SCAN left them after a search in PBEsol, and corrected for its size", "program": "VASP 6.6.1, with our DFT code for the band gap and the permittivities, and pydefect 0.10.1 for the correction"}, "notes": ["Charges from +4 to −4 were calculated, in a supercell of 96 atoms whose images lie 9.9 Å apart. There, at one mean-value k-point, away from Γ, VASP relaxed 69 defect structures with PBEsol, and then, with r²SCAN, the best at each charge that the defect held. A relaxation stops, often at its first step in the second functional, once it is predicted to gain under 4 meV more in the first or 8 meV in the second, and that gain is counted. One that runs out of steps may have up to 50 meV left. The size correction (after Kumagai and Oba) uses a static permittivity of 16 to 34 by axis.", "Only the nearest neighbours are listed, so longer bonds may be left out.", "In such a compound of Ti, HSE06's gap may be too wide as well as too narrow, and the levels' depths err with it.", "The remaining notes are on the crystal's structure and ground state.", "In a wide-gap oxide of Ti, V, Nb, Ta, Mo or W, the gap in r²SCAN is typically 0 to 15% below the measured edge of absorption, by our tests."], "caution": "Some of these results are doubtful; see the notes after them.", "values": {"host_band_gap_eV": 4.97, "stable_charges": null, "transition_levels": [{"charges": "+4/+3", "above_valence_band_eV": 1.26, "below_conduction_band_eV": 3.71}, {"charges": "+3/+2", "above_valence_band_eV": null, "below_conduction_band_eV": null}, {"charges": "+2/0", "above_valence_band_eV": null, "below_conduction_band_eV": null}, {"charges": "0/-4", "above_valence_band_eV": 1.65, "below_conduction_band_eV": 3.32}]}, "structure": {"origin_choice": 2, "cell": {"a": 4.944, "c": 10.421}, "sites": [["Hf", "4a", 0, 0.25, 0.125], ["Ti", "4b", 0, 0.25, 0.625], ["O", "16f", 0.1862, 0.0172, 0.2885]], "relaxed_in": "r²SCAN", "starting_structure": "a calculated one from the Alexandria database"}, "ground_state": {"method": "r²SCAN", "program": "our DFT code", "energy_above_hull_meV_per_atom": 19, "magnetic_order": "none"}, "notes_on_the_results": {"notes": ["VASP then ran HSE06 on ten of the defect's structures and on the perfect cell, with the atoms held. Those are the states that were stable in r²SCAN or might become so, and the hybrid hasn't tested any other charge. The valence-band top is the perfect cell's highest level, moved by r²SCAN's step from its k-point to the true top, and the gap of 5.0 eV is HSE06's by our DFT code. These values leave out spin–orbit coupling, which hardly changes the ground state's gap.", "The study in r²SCAN has these doubts. The closed shell at a charge of +2 came out unstable beside a stable open one, from whose structure it wasn't started. So a lower form or spin of it may have been missed, and its energy and levels aren't settled. The hybrid ran only on its structures, so a level beside a charge of +2 isn't settled here either.", "As the Fermi level rises through the gap, the defect's charge seems to go from +4 to +3, then +2, then 0, then −4. (+4/+3) lies 1.26 eV above the valence-band top and 3.71 eV below the conduction-band bottom. (+3/+2) isn't settled, and came out 1.31 eV above the valence-band top and 3.65 eV below the conduction-band bottom. (+2/0) isn't settled, and came out 1.45 eV above the valence-band top and 3.52 eV below the conduction-band bottom. It takes more than one electron at once, but there the charge +1 lies 0.04 eV higher, so near that a negative U isn't shown. (0/−4) lies 1.65 eV above the valence-band top and 3.32 eV below the conduction-band bottom. It takes more than one electron at once (negative U), and there the charge −1 lies 0.35 eV higher, −2 lies 0.18 eV higher and −3 lies 0.32 eV higher.", "Counting from the valence-band top, the study from r²SCAN's energies, in the same gap, has (+4/+3) at 0.97 eV; (+3/+1) at 1.25 eV; (+1/0) at 1.41 eV; (0/−4) at 1.51 eV. Not all of that study's levels are settled.", "At a charge of −4, its 8 nearest O (at first 2.13 to 2.25 Å away) move about 0.25 Å outwards. At a charge of 0, one O atom nearby moves 1.1 Å, and then has 1 O at 1.47 Å, while 2 other O atoms move 0.6 to 1.0 Å away from the site, and 4 atoms have between them formed 2 O–O bonds of 1.48 Å. At a charge of +2, its 8 nearest O (at first 2.13 to 2.25 Å away) move by 0.2 to 0.8 Å outwards, and 6 atoms have between them formed 3 O–O bonds of 1.49 Å. At a charge of +3, with one unpaired electron and 75% of the atoms' spin on two O, one O atom nearby moves 2.1 Å, into the empty site, and then has 2 O at 1.34 to 1.40 Å, while one other O atom moves 1.2 Å away from the site, and 5 atoms have between them formed 3 O–O bonds of 1.34 to 1.48 Å. At a charge of +4, its 8 nearest O (at first 2.13 to 2.25 Å away) move by 0.3 to 0.8 Å outwards, and 8 atoms have between them formed 4 O–O bonds of 1.49 Å.", "At a charge of +3, HSE06 leaves a force of 1.7 eV/Å, net of any in the perfect cell, on an atom, so that state might gain up to some tenths of an eV by relaxing.", "At a charge of +4, +2, +1 and 0 at least one starting structure didn't settle, or rearranged the whole cell, and is left out. At a charge of −2 or above, the vacancy's holes can bond the anions around it in many ways. So further starting structures brought those anions together, or moved one towards the empty site. The most promising new structures, if any, were also relaxed in r²SCAN, and count where it finds them clearly lower. A still lower one isn't ruled out."], "on_the_method": {"known_error": "This sort of defect wasn't checked systematically, but donors' levels deeper than 0.1 eV were 0.3 eV from measured ones on average, and anion vacancies' 0.5 eV."}}, "run_times": {"this_property": ["Our DFT code, r²SCAN single point (12 atoms, 75 k-points): 7 s on 4 vCPUs (Intel Xeon).", "Our DFT code, HSE06 single point with band energies (12 atoms, 4×4×4 k-mesh, bands at 3 k-points): 39 s on 16 vCPUs (AMD EPYC).", "Our DFT code, r²SCAN single point with band energies (12 atoms, 147 k-points, bands at 4 k-points): 9 s on 4 vCPUs (AMD EPYC).", "Our DFT code, r²SCAN DFPT Γ-point phonons, permittivity and Born charges with their ground state (12 atoms, 75 k-points, further k-points of its own for the field's response): 19 s on 16 vCPUs (AMD EPYC).", "pydefect, finite-size charge corrections, 84 runs: 2 to 6 s each on 4 vCPUs (AMD EPYC), summing to 4.2 min.", "Its runs, timed or not, include those on the perfect crystal, and the semilocal search for the defect's structures."]}}